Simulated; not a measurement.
{"formula": "AlNb0.75Ta0.25O4", "space_group": "C2/m", "property": "random alloy", "of": {"alloy": "AlNb1-xTaxO4", "x": 0.25}, "method": {"name": "r²SCAN on a special quasirandom cell of 120 atoms, at 0 K and without the entropy of mixing; the gap is HSE06's without spin–orbit coupling, self-consistent on one k-point, plus what a dense mesh adds in the end members, and with degenerate band edges averaged", "program": "The DFT code, and icet 4.0 for the arrangement", "known_error": "In our tests on 35 oxides of early transition metals to which it gave over 4 eV, HSE06's gap was always wider than the measured one, mostly an edge of absorption, by 1.0 eV on average; in 15 alloys, mostly of tetrahedral semiconductors, its bowing was 0.2 eV off on average."}, "notes": ["A point with no name holds a band edge of an end member, and in the alloy may lie on a valley's slope.", "In our tests two codes' mixing energies differed by up to 1.3 meV per atom, which here would be 0.04 eV in the interaction parameter.", "The formation energy is relative to fcc Al, bcc Nb, bcc Ta and O₂ molecules.", "Our list of phases has no other structure of this formula, so none was compared.", "Coordinates of k are in the reciprocal axes of the conventional cell."], "structure": {"cell": {"a": 12.133, "b": 3.77, "c": 6.476, "beta": 107.74}, "sites": [["Al", "4i", 0.2018, 0, 0.3228], [{"Nb": 0.75, "Ta": 0.25}, "4i", 0.105, 0, 0.736], ["O", "4i", 0.0573, 0, 0.3629], ["O", "4i", 0.141, 0, 0.0263], ["O", "4i", 0.2629, 0, 0.6419], ["O", "4i", 0.3578, 0, 0.2967]], "relaxed_in": "r²SCAN", "starting_structure": "one between the relaxed AlNbO4 and AlTaO4, both begun in the structure of AlNbO4, which is a calculated one from the Materials Project"}, "values": {"band_gap_eV": 5.19, "band_gap_with_spin_orbit_eV": 5.19, "gap_type": "indirect", "valence_top_at": "near k = (0.99, 0.42, −0.49)", "conduction_bottom_at": "zone-boundary point k = (0, 0, 0.5)", "least_direct_gap_eV": 5.46, "gaps_to_the_conduction_edge_at_other_points_eV": {"near k = (0.45, 0, 0.31)": 5.2, "near k = (0.83, 0, −0.17)": 5.28, "near k = (0.03, 0.43, 0.48)": 5.51, "near k = (0.11, 0.42, −0.3)": 5.52}, "bowing_at_this_x_eV": 0.52, "end_members_gaps_in_this_structure_eV": {"AlNbO4": 5.12, "AlTaO4": 5.78}, "mixing_energy_meV_per_atom": 0.2, "interaction_parameter_eV_per_shared_site": 0.006, "formation_energy_eV_per_atom": -3.118, "density_g_per_cm3": 4.85, "volume_Å3_per_atom": 11.75, "volume_above_vegards_law_percent": 0.0}, "ground_state": {"method": "r²SCAN", "program": "dft", "energy_above_hull_meV_per_atom": 2}, "notes_on_the_results": {"notes": ["The structure is the supercell's average, in AlNbO4's symmetry, and the atoms lie up to 0.02 Å from its sites. A learned potential took the relaxation's first steps, and DFT finished it."]}, "run_times": {"this_property": ["r²SCAN single point, 6 runs (12 atoms): from 6 s (72 k-points, spin-polarised) to 15 s (288 k-points) on 4 vCPUs (AMD EPYC), summing to 55 s.", "r²SCAN relaxation, 2 runs (12 atoms, 72 k-points, 6 steps): 5 to 11 s each on 4 vCPUs (AMD EPYC).", "r²SCAN relaxation (120 atoms, 2×2×2 k-mesh, 5 steps): 61 s on 16 vCPUs (AMD EPYC).", "r²SCAN single point with band energies, 3 runs: from 5 s (12 atoms, 72 k-points, bands at 142 k-points) to 51 s (120 atoms, 1 k-point, bands at 9 k-points) on 16 vCPUs (AMD EPYC), summing to 63 s.", "r²SCAN single point with band energies, 6 runs (12 atoms): from 5 s (72 k-points, bands at 15 k-points) to 10 s (72 k-points, bands at 53 k-points) on 4 vCPUs (AMD EPYC), summing to 39 s.", "The learned potential PET-MAD, first guess at the structure, which DFT may not use (12 atoms): 12 s on 4 vCPUs (AMD EPYC).", "The learned potential PET-MAD, relaxations of the shaken end members, with the choice of their supercell (120 atoms): 70 s on 4 vCPUs (AMD EPYC).", "HSE06 single point with band energies, 4 runs (12 atoms, bands at 6 k-points): from 12 s (36 k-points) to 23 s (10 k-points) on 16 vCPUs (AMD EPYC), summing to 63 s.", "icet and the learned potential PET-MAD, search for a special quasirandom structure, and its relaxation to start DFT from (120 atoms): 46 s on 4 vCPUs (AMD EPYC).", "r²SCAN+SOC single point with band energies, 2 runs (12 atoms, 10 k-points, bands at 6 k-points): 8 s each on 4 vCPUs (AMD EPYC).", "HSE06 single point with unfolded bands (120 atoms, 1 k-point, bands at 6 k-points): 37 min on 16 vCPUs (AMD EPYC).", "Together these used 11 vCPU-hours.", "Its runs, timed or not, include those on its pure end members."]}}